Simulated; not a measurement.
{"series": "Knocking atoms off amorphous HfO₂ with 6.7 OH per nm², then modified (OH replaced by Br: 4 in the cell, or 3.3 per nm²), along the normal", "what_changes": "the kicked atoms", "about": "These values are gathered from the members' own records, and the series may have further members that aren't given here. A pair of members is compared in the methods that have both. The methods disagree on it if two put it in opposite orders, each by more than any stated margin, and it's otherwise too close to tell if one is within that margin. Signs are counted likewise. A percentage is null where the mean size is within the margin. Agreement between methods doesn't show that they're right.", "quantities": [{"quantity": "the least kick that takes it off, in eV", "methods_and_checks": ["Molecular dynamics in r²SCAN in VASP, on few k-points, with each threshold found to within 3%. Where surfaces are compared, each has one site, chosen for its few bonds to the host, and beside a foreign atom if any is. It needn't be the easiest site. A group's atoms all get the same velocity, and the threshold for a recoil of just one of them could be quite different. A sample was searched again in other functionals. Three thresholds in r²SCAN were checked against electron-beam damage. A threshold's largest part is the energy to free an atom, which was checked by 24 elements' cohesive energies, without zero-point or spin–orbit terms. In r²SCAN those are a mean of 0.36 eV (6%) off, and the differences between elements 0.51 eV (25%), of which 94% have the right sign. The three thresholds meet the marks that were set beforehand, and those differences miss theirs, of 20%. Neither check has a surface of this sort, so it's unchecked."], "members": [{"member": "Br from atom 99, with 2 bonds to Hf", "note": "Its own record lists doubts.", "r²SCAN": 6.19}, {"member": "Hf from atom 82, with 7 bonds to Br and O", "note": "HfBrO(OH) leaves. It probably has to squeeze past another atom. Its own record lists doubts.", "r²SCAN": 21.4}, {"member": "HfBr from atom 81, with 6 bonds to Hf and O", "note": "HfBrO₂ leaves. Its own record lists doubts.", "r²SCAN": 25.5}, {"member": "HfBr from atom 82, with 7 bonds to Br, Hf and O", "note": "HfBr₂(OH)₂ leaves. Its own record lists doubts.", "r²SCAN": 14.8}, {"member": "HfBr₂ from atom 82, with 7 bonds to Hf and O", "note": "HfBr₂(OH)₂ leaves. Its own record lists doubts.", "r²SCAN": 22.9}]}, {"quantity": "the frozen removal energy, in eV", "methods_and_checks": ["In VASP, on few k-points. The energy to take the kicked atoms far away with every atom frozen, theirs and the slab's, as single points on the r²SCAN structure. The slab and the free atoms are each neutral, and each the lowest that a few starting spins led to. The other methods start from r²SCAN's electronic states, and only rVV10 has long-range dispersion. Nothing relaxes, so it's more than a desorption energy. It can't be measured."], "members": [{"member": "Br from atom 99, with 2 bonds to Hf", "note": "Its own record lists doubts.", "r²SCAN": 5.19, "r²SCAN+rVV10": 5.34, "PBEsol": 5.27, "RPBE": 4.65, "HSE06": 5.05}, {"member": "Hf from atom 82, with 7 bonds to Br and O", "note": "Its own record lists doubts.", "r²SCAN": 23.61, "r²SCAN+rVV10": 23.93, "PBEsol": 23.39, "RPBE": 21.04, "HSE06": 23.89}, {"member": "HfBr from atom 81, with 6 bonds to Hf and O", "note": "Its own record lists doubts.", "r²SCAN": 19.56, "r²SCAN+rVV10": 20.03, "PBEsol": 19.45, "RPBE": 17.19, "HSE06": 19.46}, {"member": "HfBr from atom 82, with 7 bonds to Br, Hf and O", "note": "Its own record lists doubts.", "r²SCAN": 20.76, "r²SCAN+rVV10": 21.24, "PBEsol": 20.61, "RPBE": 18.03, "HSE06": 20.82}, {"member": "HfBr₂ from atom 82, with 7 bonds to Hf and O", "note": "Its own record lists doubts.", "r²SCAN": 20.32, "r²SCAN+rVV10": 20.94, "PBEsol": 20.04, "RPBE": 17.36, "HSE06": 20.25}], "agreement": {"margin": 0.1, "all methods": {"on_each_member's_sign": {"agree": 5, "disagree": 0}, "on_each_pair's_order": {"agree": 10, "disagree": 0}}, "r²SCAN+rVV10 against r²SCAN": {"on_each_member's_sign": {"agree": 5, "disagree": 0}, "on_each_pair's_order": {"agree": 10, "disagree": 0}, "mean_difference": 0.408, "mean_absolute_difference_as_percent_of_the_mean_size": 2.3, "mean_absolute_difference_in_changes_between_members_as_percent_of_their_mean_size": 2.9}, "PBEsol against r²SCAN": {"on_each_member's_sign": {"agree": 5, "disagree": 0}, "on_each_pair's_order": {"agree": 10, "disagree": 0}, "mean_difference": -0.136, "mean_absolute_difference_as_percent_of_the_mean_size": 0.9, "mean_absolute_difference_in_changes_between_members_as_percent_of_their_mean_size": 2.2}, "RPBE against r²SCAN": {"on_each_member's_sign": {"agree": 5, "disagree": 0}, "on_each_pair's_order": {"agree": 10, "disagree": 0}, "mean_difference": -2.23, "mean_absolute_difference_as_percent_of_the_mean_size": 12.5, "mean_absolute_difference_in_changes_between_members_as_percent_of_their_mean_size": 13.7}, "HSE06 against r²SCAN": {"on_each_member's_sign": {"agree": 5, "disagree": 0}, "on_each_pair's_order": {"agree": 10, "disagree": 0}, "mean_difference": 0.006, "mean_absolute_difference_as_percent_of_the_mean_size": 0.7, "mean_absolute_difference_in_changes_between_members_as_percent_of_their_mean_size": 2.6}}}]}